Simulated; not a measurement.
{"formula": "LuAu3Al7", "space_group": "R-3c", "property": "electric field gradients and quadrupole couplings", "method": {"name": "r²SCAN", "program": "dft", "known_error": "These runs use's own PAW data, which differ from the ground state's."}, "notes": ["The gradients are for atoms at rest. Vzz is the tensor's principal value of largest size. A coupling is the size of eQVzz/h, for the isotope's tabulated quadrupole moment Q (Stone, IAEA, INDC(NDS)-0833, 2021). A site's number counts its element's sites in the structure's order.", "Spin–orbit coupling is left out, which can move the gradients at and beside Lu and Au. In our tests it moved some heavy elements' by next to nothing, and Bi's in Bi₂Se₃ by over half."], "caution": "Some of these results are doubtful; see the notes after them.", "structure": {"cell": {"a": 8.016, "c": 20.891}, "sites": [["Lu", "6b", 0, 0, 0], ["Au", "18e", 0.3263, 0, 0.25], ["Al", "6a", 0, 0, 0.25], ["Al", "36f", 0.01, 0.2054, 0.1372]], "relaxed_in": "r²SCAN", "starting_structure": "a measured one from the Crystallography Open Database"}, "values": {"sites": {"Lu": {"Vzz_1e21_V_per_m2": 3.91, "asymmetry": 0.0, "isotope": "175Lu", "quadrupole_coupling_size_MHz": 330, "highest_NQR_line_MHz": 70.8}, "Au": {"Vzz_1e21_V_per_m2": -6.01, "asymmetry": 0.78, "Vzz_axis": "along c", "isotope": "197Au", "quadrupole_coupling_size_MHz": 79.5, "highest_NQR_line_MHz": 43.6}, "Al1": {"Vzz_1e21_V_per_m2": -0.67, "asymmetry": 0.0, "isotope": "27Al", "quadrupole_coupling_size_MHz": 2.36, "highest_NQR_line_MHz": 0.708}, "Al2": {"Vzz_1e21_V_per_m2": 2.23, "asymmetry": 0.48, "isotope": "27Al", "quadrupole_coupling_size_MHz": 7.9, "highest_NQR_line_MHz": 2.28}}}, "ground_state": {"method": "r²SCAN", "program": "dft", "energy_above_hull_meV_per_atom": 6, "magnetic_order": "none"}, "notes_on_the_results": {"notes": ["At Au, a coarser mesh of k-points changes the gradient by 8%.", "By Löwdin's projections in the DFT code, Au's d orbitals hold 9.48 electrons, and dxy + dx²−y² − (dxz + dyz)/2 − dz² is +0.01, with z along the axis of Vzz. These counts move charge from anions to cations, so they compare only between sites with like neighbours, and to about 0.03 electron. A positive imbalance makes Vzz more positive, but uneven p orbitals, which aren't counted, often outweigh it.", "The gradient at Au is less sure than the known error says. Those of linear gold(I) were 11 to 38% too small, and those of square-planar gold(III) up to 1.9 mm/s off, most of all where the measured one is near zero.", "At Lu, Al1 and Al2, a coarser mesh of k-points may change the gradient by up to a quarter, or by 0.04 × 10²¹ V/m² where it is small."]}, "run_times": {"this_property": ["r²SCAN single point with electric field gradients (22 atoms, 8×8×8 k-mesh): 2.5 min on 4 vCPUs (Intel Xeon).", "r²SCAN single point with electric field gradients on a coarser k-mesh as a check (22 atoms, 6×6×6 k-mesh): 56 s on 4 vCPUs (Intel Xeon).", "r²SCAN single point (22 atoms, 6×6×6 k-mesh): 16 s on 16 vCPUs (AMD EPYC).", "Together these used 18 vCPU-minutes."]}}